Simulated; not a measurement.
{"formula": "La2Ag2O2SeS", "space_group": "P4mm", "property": "lattice thermal conductivity", "of": {"temperature_K": 600}, "method": {"name": "the phonons' Boltzmann equation with three-phonon, four-phonon and isotope scattering, and wave-like tunnelling between branches, on forces from r²SCAN", "program": "The DFT code, phono3py 4.13 and FourPhonon 1.3, with our own scripts for the force constants", "known_error": "In our tests near 300 K, some in PBEsol, crystals that were too anharmonic for this method or had imaginary modes came out at 0.3 to 4 times the measured value."}, "notes": ["Se and S are ordered here on sites with like surroundings, over which a real sample may mix them at random. The conductivity is the ordered model's. Scattering by disorder is left out, so the disordered alloy's may be several times lower, above all where it mixes unlike masses.", "An element's sites are numbered in the order in which the structure lists them.", "Wavevectors q are in the reciprocal axes of the conventional cell.", "The remaining notes are on the crystal's structure and ground state.", "r²SCAN puts Cu's and Ag's filled d levels too high, so such a compound's gap is typically 0.6 to 1.1 eV too narrow, and can close."], "caution": "Some of these results are doubtful; see the notes after them.", "structure": {"cell": {"a": 4.099, "c": 9.262}, "sites": [["Ag", "2c", 0.5, 0, 0], ["La", "1a", 0, 0, 0.3545], ["La", "1b", 0.5, 0.5, 0.6179], ["O", "2c", 0.5, 0, 0.4868], ["Se", "1a", 0, 0, 0.7983], ["S", "1b", 0.5, 0.5, 0.1865]], "relaxed_in": "r²SCAN", "starting_structure": "a calculated one from the Open Quantum Materials Database"}, "values": {"conductivity_W_per_m_K": null}, "ground_state": {"method": "r²SCAN", "program": "dft", "energy_above_hull_meV_per_atom": 1, "magnetic_order": "none"}, "notes_on_the_results": {"notes": ["The conductivity isn't settled, since at 600 K the calculated widths of its phonons are on average 22.0% of their frequencies, counting none as over 100%, and we trust this perturbation theory only up to 8%. Without four-phonon scattering, whose calculated rates are unsure once they are so high, the mean width would be 13.7%. The fitted force constants give no imaginary phonon.", "The solution itself came to 0.95 W/(m K), as a mean over directions. That and the figures below may be far off, and count as no values. In our tests, crystals that were too anharmonic mostly came out at 0.4 to 0.9 times their measured conductivities, but CuI at 4 times. The force constants were fitted to the forces in 140 randomly displaced supercells, with Born charges found by perturbation theory with r²SCAN.", "By direction, the solution came to 1.26 W/(m K) in the plane of a and b, and 0.32 along c.", "The heat capacity is 2.08 MJ/(m³ K). In displacements as large as classical thermal motion's, the cubic forces are 25% of the harmonic ones. The strongest bonds set that figure, which says little of a loosely held atom. Over all the modes, most of which carry little heat, the phonons' widths are on average 22.0% of their frequencies, and would be 13.7% without four-phonon scattering. Four-phonon collisions make 22% of the scattering of those that carry the heat.", "Half of the heat is carried by phonons below 303 cm⁻¹, and nine tenths below 418, in a spectrum that reaches 531. Half is carried by free paths of over 1.2 nm, in modes that hold 7.9% of the heat capacity. Half is carried by phonons that are faster than 2.4 km/s, and half by those that live longer than 0.41 ps. These medians follow whichever modes still carry the heat, so more scattering can raise them. Those figures are of the mean over directions. In the worst one, half of the heat is carried by modes that hold 0.08% of the heat capacity, and the carriers' velocities have a median component that way of 2.0 km/s, and their lifetimes a median of 1.9 ps. In the best, those are 6.1%, 2.0 km/s and 0.40 ps.", "By frequency, in steps of 50 cm⁻¹ from zero, the shares of the heat are 18, 15, 8, 3, 0, 3, 24, 17, 5 and 6%, with 1% above 500. By branch, counted from the lowest at each wavevector, the first 6 carry 8, 6, 5, 4, 4 and 3%, and the other 18 together 70%.", "These are the 8 modes with the largest shares of the heat on this mesh of 1,183 wavevectors, each with its number of equivalent wavevectors, its frequency, speed and lifetime, and their joint share: branch 3 at q = (0, 0, 1/7), ×2, 19 cm⁻¹, 3.6 km/s, 14 ps, 1.8%; branch 21 at q = (1/13, 0, 1/7), ×8, 358 cm⁻¹, 12 km/s, 0.43 ps, 1.7%; branch 1 at q = (1/13, 0, 1/7), ×8, 17 cm⁻¹, 2.0 km/s, 8.6 ps, 1.4%; branch 1 at q = (1/13, 0, 0), ×4, 14 cm⁻¹, 2.2 km/s, 9.9 ps, 1.2%; branch 21 at q = (1/13, 0, 2/7), ×8, 332 cm⁻¹, 9.2 km/s, 0.50 ps, 1.1%; branch 21 at q = (1/13, 1/13, 2/7), ×8, 358 cm⁻¹, 8.9 km/s, 0.41 ps, 0.9%; branch 3 at q = (1/13, 0, 0), ×4, 28 cm⁻¹, 3.7 km/s, 2.3 ps, 0.8%; branch 21 at q = (1/13, 1/13, 3/7), ×8, 349 cm⁻¹, 8.8 km/s, 0.39 ps, 0.8%. The modes nearest Γ also stand for the longer waves that the mesh misses, so their shares, and those of the lowest frequencies, depend on the mesh. The four-phonon rates are sampled at random, so the lifetime and share of a mode that is scattered mostly that way can be far off.", "It would be 29% higher without four-phonon scattering, the same with one isotope of each element, and 3% lower by relaxation times, which treat every collision as resisting the flow. Tunnelling between modes gives 26% of it, or 0.24 W/(m K), which is left out of the shares of the heat above. Our own correction for the longest sound waves, which phono3py's mesh samples poorly, gives 3% of the conductivity. In grains of 100 nm, whose walls scatter every phonon, it is 0.92 W/(m K), or 97% as much. That includes 0.24 W/(m K) of tunnelling, which was calculated again with the walls' scattering added to the modes' widths. Of the heat in those grains, tunnelling aside, half is carried below 306 cm⁻¹ and nine tenths below 419, and the lowest three branches carry 17%. With tunnelling, the conductivity within such a grain is 1.24 W/(m K) along a, 1.24 along b and 0.30 along c. Tunnelling isn't calculated again for the mean values without four-phonon scattering and with one isotope of each element, but is held at 0.24 W/(m K).", "By the fitted force constants, the lowest optical mode at Γ is 38 cm⁻¹, moving the atoms mostly perpendicular to c, with 64% of its kinetic energy on Ag and 31% on La (16% on La1 and 15% on La2); and the lowest mode of the waves that double the cell, at M, is 15 cm⁻¹, moving the atoms mostly perpendicular to c, with 100% of its kinetic energy on Ag. Under 40 cm⁻¹ the fit can be off by tens of cm⁻¹, and can hide a weak instability. A mode can be low because its atoms are heavy, so these shares needn't show which atom is held most loosely.", "At 600 K its phonons are strongly damped. Heat then also shifts their frequencies, which is left out, and can change the value by a third or more.", "A separate calculation of its harmonic spectrum, by frozen waves, found no imaginary mode at its own wavevectors."]}, "run_times": {"this_property": ["Drawing of randomly displaced supercells: 1 s on 4 vCPUs (AMD EPYC).", "r²SCAN single point, 130 runs: from 13 s (24 atoms, 12 k-points) to 40 s (40 atoms, 2×2×2 k-mesh) on 4 vCPUs (AMD EPYC), summing to 54 min.", "r²SCAN single point, 14 runs: from 11 s (40 atoms, 12 k-points) to 40 s (40 atoms, 3×3×3 k-mesh) on 16 vCPUs (AMD EPYC), summing to 3.9 min.", "r²SCAN DFPT permittivity and Born charges with their ground state (8 atoms, 100 k-points, further k-points of its own for the field's response): 69 s on 4 vCPUs (AMD EPYC).", "phono3py and FourPhonon, phonon Boltzmann transport with three-phonon scattering and randomly sampled four-phonon processes, after a fit of force constants to given forces (8 atoms, 1,183 three-phonon q-points): 2.8 min on 16 vCPUs (AMD EPYC).", "Together these used 5.5 vCPU-hours."]}}